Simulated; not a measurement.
{"formula": "AuAsAt", "space_group": "P-1", "property": "relaxed structure and formation energy", "method": {"name": "r²SCAN+rVV10", "program": "our DFT code", "known_error": "On layered crystals in our tests, it missed measured formation enthalpies by 0.08 eV per atom and volumes by 1.9% on average."}, "notes": ["The values with spin–orbit coupling rest on a further run, with no atom moved. All the others leave it out. In our tests on six compounds, our DFT code and VASP differed by 0.01 eV per atom on average in the coupling's effect on the formation energy.", "The hull is built from a list of measured and predicted phases of these elements, in the same method. Most of those were relaxed by a learned potential and then loosely by DFT, which in a few left the potential's cell as it was.", "Our list of phases has no other structure of this formula, so none was compared.", "Nearly all the compounds of At from which the hull is built are copies of like elements' compounds, so a missing competing phase is likelier than usual.", "Spin–orbit coupling, left out unless a result names it, is strong in At. In our r²SCAN tests it raised four astatides' formation energies by 0.2 eV per At atom, lowered KAtF₄'s by as much, and narrowed the astatides' gaps by up to 0.9 eV.", "Astatine has no stable isotope, so this crystal is radioactive.", "With spin–orbit coupling a gap in r²SCAN+rVV10 is usually too narrow, so it needn't be nearer the real one than the gap without."], "caution": "Some of these results are doubtful; see the notes after them.", "values": {"formation_energy_eV_per_atom": 0.002, "energy_above_hull_meV_per_atom": 42, "band_gap_eV": 0.52, "gap_is_direct": false, "least_direct_gap_eV": 0.84, "density_g_per_cm3": 8.54, "volume_Å3_per_atom": 31.22, "magnetic_order": "none", "formation_energy_with_spin_orbit_eV_per_atom": 0.033, "band_gap_with_spin_orbit_eV": 0.39, "least_direct_gap_with_spin_orbit_eV": 0.71, "dimensions_of_bonding": 2, "is_polar": false, "nearest_neighbours_Å": {"As–As": 2.44, "Au–As": 2.48, "Au–At": 2.82}, "neighbours": {"Au": "3 As (1 at 2.48, 1 at 2.49 and 1 at 3.05 Å, the nearest two 72° apart) and 2 At at 2.82 and 2.85 Å", "As": "2 As at 2.44 and 2.91 Å and 3 Au (1 at 2.48, 1 at 2.49 and 1 at 3.05 Å)", "At": "2 Au at 2.82 and 2.85 Å (97° apart)"}, "lowest_mixture_of_other_formulas": [{"formula": "AsAt3", "space_group": "R-3", "share_of_atoms": 0.444, "formation_energy_eV_per_atom": -0.074, "structure_is_by_analogy": true}, {"formula": "Au2As3", "space_group": "C2/m", "share_of_atoms": 0.37, "formation_energy_eV_per_atom": -0.018, "structure_is_by_analogy": true}, {"formula": "Au", "share_of_atoms": 0.185}], "energy_above_that_mixture_meV_per_atom": 42}, "structure": {"cell": {"a": 4.24, "b": 4.671, "c": 9.948, "alpha": 79.8, "beta": 80.67, "gamma": 76.9}, "sites": [["Au", "2i", 0.1168, 0.3145, 0.3259], ["As", "2i", 0.2613, 0.6638, 0.4549], ["At", "2i", 0.2891, 0.813, 0.848]], "relaxed_in": "r²SCAN+rVV10", "before_relaxation": {"source": "a guess, made by putting other elements into another crystal's structure, with its cell estimated from like compounds, by learned potentials and a fit to DFT's volumes", "space_group": "P-1", "cell": {"a": 4.181, "b": 4.879, "c": 10.478, "alpha": 79.01, "beta": 79.46, "gamma": 75.83}, "sites": [["Au", "2i", 0.1263, 0.3197, 0.3427], ["As", "2i", 0.2715, 0.6592, 0.4539], ["At", "2i", 0.2643, 0.8059, 0.8263]]}}, "notes_on_the_results": {"notes": ["DFT reaches this structure both by itself and after a learned potential has taken the relaxation's first steps. No distortion of lower symmetry was looked for, except any that an order of spins or orbitals brings, so the crystal may be unstable against one.", "With a gap as narrow as this crystal's, r²SCAN+rVV10 can put the wrong valley lowest, as it does in Ge.", "Through its 3 As, Au shares edges with 2 Au, and corners with 2 Au (Au–As–Au 115°). That count leaves out At.", "The strongest bonds, judged by their lengths, form layers, and the shortest contact between those is At–At at 3.97 Å.", "The formation energy is relative to fcc Au, grey As and solid At₂ (a calculated form, as the solid has never been made).", "No moments survive from a start with parallel spins.", "The band gap is indirect, from a point near k = (0.05, −0.17, 0.17) to a point near k = (0.42, 0.41, 0.41). The least direct gap lies at a point near k = (0.06, −0.18, 0.18). Here k is in the reciprocal axes of the conventional cell.", "Spin–orbit coupling changes the gap by at most a third, and on average narrows the direct gaps by under a third of the least one, so the bands are taken not to be inverted by it.", "At its size, the gap in r²SCAN+rVV10 is typically 20 to 40% too narrow, by our tests, and can be under half the real one."]}, "run_times": {"relaxation_and_ground_state": ["The learned potential PET-MAD, first guess at the structure, which DFT may not use (6 atoms): 15 s on 4 vCPUs (AMD EPYC).", "Our DFT code, r²SCAN+rVV10 single point, 3 runs (6 atoms): from 31 s (48 k-points, spin-polarised) to 38 s (72 k-points) on 4 vCPUs, summing to 1.7 min.", "Our DFT code, r²SCAN+rVV10 single point, 3 runs (6 atoms, 256 k-points): 19 to 24 s each on 16 vCPUs (Intel Xeon), summing to 63 s.", "Our DFT code, r²SCAN+rVV10 relaxation, unconverged, 4 runs (6 atoms): from 2.9 min (112 k-points, 41 steps) to 9.9 min (120 k-points, 31 steps) on 16 vCPUs, summing to 29 min.", "Our DFT code, r²SCAN+rVV10 relaxation, 6 runs (6 atoms): from 14 s (120 k-points, 3 steps) to 2.4 min (50 k-points, 36 steps) on 16 vCPUs, summing to 6.8 min.", "Our DFT code, r²SCAN+rVV10 single point with band energies, 3 runs (6 atoms, 160 k-points): from 12 s (bands at 67 k-points) to 53 s (bands at 370 k-points) on 16 vCPUs, summing to 81 s.", "Our DFT code, r²SCAN+rVV10 single point with band energies (6 atoms, 160 k-points, bands at 15 k-points): 66 s on 4 vCPUs (Intel Xeon).", "Our DFT code, r²SCAN+rVV10+SOC single point with band energies, 2 runs (6 atoms, 72 k-points): 54 s (bands at 17 k-points) and 17 min (with a search for the band edges over many further k-points) on 16 vCPUs (Intel Xeon).", "Together these used 15 vCPU-hours."]}}